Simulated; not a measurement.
{"formula": "CaSc2O4", "space_group": "Cmcm", "property": "electronic permittivity and Born charges", "method": {"name": "HSE06 perturbation theory, with the ions held, on the structure from r²SCAN", "program": "dft", "known_error": "In our tests of HSE06 on 19 crystals without moments, the electronic permittivity was typically 2% from the measured one, and at worst 35% too low."}, "notes": ["Those differ slightly, which adds to the error of any difference between the runs, and can by itself fail a check.", "The indices and the reflectance, at normal incidence, hold well below the gap and above the vibrations, and the polarisability is by Clausius and Mossotti's relation. A single permittivity is a mean over directions, and the single index and the reflectance follow from the mean electronic permittivity. The principal indices are listed lowest first, and the birefringence is their spread.", "Tensors have x along a and y in the plane of a and b, and a Born tensor is that of the atom at its site's listed position, with a row for each direction of the field. An element's sites are numbered in the structure's order.", "The structure's stability wasn't tested in HSE06.", "The remaining notes are on the crystal's structure and ground state.", "The gap in r²SCAN is typically 20 to 30% too narrow, by our tests."], "caution": "Some of these results are doubtful; see the notes after them.", "values": {"electronic_permittivity": 3.92, "refractive_index": 1.98, "principal_refractive_indices": [1.951, 1.98, 2.007], "birefringence": 0.056, "reflectance_below_the_gap": 0.108, "electronic_polarisability_Å3_per_formula_unit": 9.75, "electronic_permittivity_tensor": [[4.03, 0, 0], [0, 3.92, 0], [0, 0, 3.8]], "born_charges_e": [{"site": "Ca", "mean": 2.46, "tensor": [[2.4, 0, 0], [0, 2.61, 0], [0, 0, 2.36]]}, {"site": "Sc", "mean": 3.71, "tensor": [[3.92, 0, 0], [0, 3.62, 0.33], [0, 0.46, 3.59]]}, {"site": "O1", "mean": -2.51, "tensor": [[-2.98, 0, 0], [0, -2.67, 0.57], [0, 0.52, -1.88]]}, {"site": "O2", "mean": -2.52, "tensor": [[-1.81, 0, 0], [0, -2.31, 0], [0, 0, -3.42]]}, {"site": "O3", "mean": -2.43, "tensor": [[-2.73, 0, 0], [0, -2.44, 0.03], [0, 0.05, -2.12]]}]}, "structure": {"cell": {"a": 3.111, "b": 10.277, "c": 10.363}, "sites": [["Ca", "4c", 0, 0.1121, 0.25], ["Sc", "8f", 0, 0.3663, 0.0724], ["O", "4a", 0, 0, 0], ["O", "4c", 0, 0.4505, 0.25], ["O", "8f", 0, 0.2657, 0.61]], "relaxed_in": "r²SCAN", "starting_structure": "a calculated one from the Alexandria database"}, "ground_state": {"method": "r²SCAN", "program": "dft", "energy_above_hull_meV_per_atom": 16, "magnetic_order": "none"}, "notes_on_the_results": {"notes": ["The field's k-mesh was a little too coarse. So HSE06's response is corrected by two thirds of the change that r²SCAN shows from that mesh to a converged one, since HSE06's electronic permittivity changed by about that share in our tests. Uncorrected, the mean electronic permittivity is 3.91.", "The remaining notes are on the crystal's structure and ground state.", "The crystal lies 16 meV per atom above another structure of this formula, a measured one (COD 1528585) in space group Pnma."]}, "run_times": {"this_property": ["HSE06 single point (14 atoms, 20 k-points): 9 s on 16 vCPUs (AMD EPYC).", "HSE06 DFPT permittivity and Born charges with their ground state (14 atoms, 20 k-points): 5.2 min on 16 vCPUs (AMD EPYC).", "r²SCAN DFPT permittivity and Born charges with their ground state (14 atoms, 20 k-points): 50 s on 4 vCPUs (AMD EPYC).", "r²SCAN DFPT permittivity and Born charges with their ground state (14 atoms, 80 k-points, further k-points of its own for the field's response): 12 s on 16 vCPUs (AMD EPYC).", "Together these used 92 vCPU-minutes."]}}